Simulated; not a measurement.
{"formula": "Pd6Au5Ge", "space_group": "Immm", "property": "optical response and colour of a metal", "method": {"name": "r²SCAN", "program": "dft", "known_error": "In our tests on 21 metals, its reflectance near 633 nm missed the measured one by 4 percentage points in the median, but by 19 to 28 in copper, TiN and AuAl₂, and in an earlier test by 38 in VN."}, "notes": ["The spectrum is that of independent particles, without local fields or spin–orbit coupling. The free electrons' damping isn't calculated, but taken as 0.1 eV. The transitions between bands are smeared by 0.1 eV, and their lifetimes, which would smooth peaks and dips, are left out.", "A reflectance is a flat surface's at normal incidence, and the colour is that of its mirror reflection in daylight. They and ε are means over polarisations. The film is free-standing and has that mean ε, and the sunlight is AM1.5G. The sphere is far smaller than the wavelength, and a value for a range is a mean over photon energy.", "r²SCAN puts the filled d bands of Au too high, so any transitions from them begin too low, in a true metal by some tenths of an eV.", "The lowest plasmon is taken as the first energy at which ε₁ rises through zero with an ε₂ under 2, or under 5 if that zero is sharp."], "values": {"unscreened_plasma_energy_of_free_electrons_eV": 5.01, "least_unscreened_plasma_energy_over_polarisations_eV": 4.82, "polarisation_of_plasmon_and_onset": "none, as they are those of the mean ε", "lowest_plasmon_eV": null, "interband_onset_eV": null, "reflectance_percent": {"450 nm": 53, "550 nm": 59, "633 nm": 63, "650 nm": 63}, "permittivity_at_633_nm": {"ε1": -8.4, "ε2": 18}, "interband_ε2": {"0.5 eV": 56, "0.75 eV": 34, "1 eV": 37, "1.25 eV": 34, "1.5 eV": 28, "2 eV": 17, "3 eV": 9.4, "5 eV": 5.9}, "plasmonic_quality_−ε1/ε2_at_633_nm": 0.48, "colour_CIELAB": {"L*": 81, "a*": 1, "b*": 6, "C*": 6}, "sunlight_absorbed_by_an_opaque_piece_percent": 36, "daylight_through_a_10_nm_film_percent": 28, "width_of_hyperbolic_range_eV": 0.0, "absorption_of_a_small_sphere_in_water_um2_per_um3": {"400 to 700 nm": 21, "700 to 1350 nm": 4.5}, "mean_interband_ε2_from_800_to_2500_nm": 36}, "structure": {"cell": {"a": 4.35, "b": 6.964, "c": 12.706}, "sites": [["Pd", "4g", 0, 0.2905, 0], ["Pd", "8l", 0, 0.2249, 0.3461], ["Au", "2b", 0, 0.5, 0.5], ["Au", "4i", 0, 0, 0.1563], ["Au", "4j", 0.5, 0, 0.3087], ["Ge", "2c", 0.5, 0.5, 0]], "relaxed_in": "r²SCAN", "starting_structure": "a calculated one from the Alexandria database"}, "ground_state": {"method": "r²SCAN", "program": "dft", "energy_above_hull_meV_per_atom": 0, "magnetic_order": "none"}, "notes_on_the_results": {"notes": ["The free electrons' plasma energy is 5.01 eV (4.9 along a, 5.3 along b and 4.8 along c). The mean ε₁ first rises through zero at 4.71 eV, but with an ε₂ of 6.2 that is too damped to count as a plasmon. The mean ε has no plasmon up to 24 eV.", "The mean ε₂ of the transitions between bands is already over 1 at 0.3 eV, the lowest energy that is looked at, so no onset is given.", "At 633 nm, depending on the polarisation, it reflects 64% along a, 60% along b and 63% along c, a contrast of 4 points.", "The absorption of a small sphere of it in water has no strong, clear peak between 0.5 and 5 eV, but rises to 66 μm² per μm³ by 5 eV. The sphere's plasmon needs ε₁ near −3.5 and a small ε₂.", "From 5.71 eV to 7.00 eV, ε₁ is negative for one polarisation and positive for another, and that is the widest of several such stretches. But to count as hyperbolic it has to be larger in size than ε₂ in both, and no such range is 0.05 eV wide. Within that stretch it comes nearest at 6.54 eV, where ε is −0.14 + 5.2i along a, 0.47 + 5.3i along b and −0.47 + 5.4i along c."]}, "run_times": {"this_property": ["r²SCAN single point with independent-particle optics (12 atoms, 320 k-points, 160-point k-mesh for the optics, 198 bands, k·p interpolation between the k-points): 4.8 min on 4 vCPUs (Intel Xeon)."]}}